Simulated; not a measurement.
{"formula": "Cs2AcNp2O7", "space_group": "P2_1", "property": "Mössbauer parameters", "of": {"nucleus": "237Np"}, "method": {"name": "r²SCAN", "program": "dft", "known_error": "In our tests its isomer shifts missed 6 measured ones by 6 mm/s on average, of a range of 92."}, "notes": ["The parameters are for atoms at rest. They are calculated with harder PAW data than usual. Velocities are for the γ ray of 59.54 keV. They are calculated without the U, on the structure and in the magnetic order that r²SCAN+U gave. The coupling is eQVzz, for the ground level's tabulated quadrupole moment Q of +3886 mb (Stone, IAEA, INDC(NDS)-0833, 2021). A site's number counts its element's sites in the structure's order.", "The isomer shift is against NpAl₂, from the density at the nucleus by a straight line that is fitted to the measured shifts of 6 sites. So few sites, of which only one is in a metal, make the known error itself unsure. The one of Np(VI) was missed by 16 mm/s when it was left out of the fit. We haven't compared this nucleus's calculated couplings with measured ones.", "Spin–orbit coupling is left out, which can move the gradients at and beside Np. In our tests it moved some heavy elements' by next to nothing, and Bi's in Bi₂Se₃ by over half.", "The gradients are those of the magnetic state, whose order, uneven filling of the orbitals or slight distortion can give a site a gradient or an asymmetry that the structure's symmetry forbids.", "The remaining notes are on the crystal's structure and ground state.", "The ground state's moments on neptunium are the spins alone, without the orbital moments that spin–orbit coupling brings. The real moments on neptunium, and their order, may be quite different, or they may vanish.", "With spin–orbit coupling a gap in r²SCAN+U is usually too narrow, so it needn't be nearer the real one than the gap without.", "r²SCAN+U can choose the wrong magnetic order, or give one to a crystal that really has none.", "With a U, an order of the f orbitals can distort a crystal far more than it really does."], "caution": "The crystal's structure or ground state is in some doubt; see the notes after the results.", "structure": {"cell": {"a": 6.176, "b": 6.199, "c": 12.462, "beta": 104.2}, "sites": [["Cs", "2a", 0.0426, 0, 0.1104], ["Cs", "2a", 0.4377, 0.0007, 0.8909], ["Ac", "2a", 0.2606, 0.9659, 0.5003], ["Np", "2a", 0.1523, 0.5012, 0.3231], ["Np", "2a", 0.3432, 0.4998, 0.6877], ["O", "2a", 0.0314, 0.3094, 0.6769], ["O", "2a", 0.1025, 0.4929, 0.1626], ["O", "2a", 0.1456, 0.8094, 0.6762], ["O", "2a", 0.1708, 0.5227, 0.4925], ["O", "2a", 0.4051, 0.2275, 0.3705], ["O", "2a", 0.4572, 0.7227, 0.3698], ["O", "2a", 0.4607, 0.496, 0.8558]], "relaxed_in": "r²SCAN+U (U = 1 eV on Np)", "starting_structure": "a calculated one from the Alexandria database"}, "values": {"sites": {"Np1": {"isomer_shift_mm_per_s": -34, "quadrupole_coupling_mm_per_s": null}, "Np2": {"isomer_shift_mm_per_s": -8, "quadrupole_coupling_mm_per_s": null}}, "mean_isomer_shift_mm_per_s": -21}, "ground_state": {"method": "r²SCAN+U", "program": "dft", "energy_above_hull_meV_per_atom": 27, "magnetic_order": "antiferromagnetic", "kind_of_order_is_decided_in_this_method": false}, "notes_on_the_results": {"notes": ["At Np1 the calculation gives a quadrupole coupling eQVzz of +31.64 mm/s, from Vzz = +16.2 towards a neighbouring O and η = 0.17, with Vzz in 10²¹ V/m².", "At Np2 the calculation gives a quadrupole coupling eQVzz of −13.79 mm/s, from Vzz = −7.05 at 58° to its shortest bond (to O) and η = 0.81, with Vzz in 10²¹ V/m².", "No quadrupole coupling is given as a value, since the f shell may be partly filled, and this calculation can't be relied on for which of its orbitals are filled.", "No hyperfine field is given, since at Np it usually comes mostly from the 5f electrons' orbital moment, which needs spin–orbit coupling.", "The remaining notes are on the crystal's structure and ground state.", "The crystal's relaxation began in space group I4/mmm with 12 atoms in the primitive cell, and didn't keep that symmetry.", "The magnetic order is undecided, since the lowest states are too close to rank with confidence.", "The gap depends on the order: in r²SCAN+U and on the same k-points, another state, with a net moment of 5.0 μB per formula unit, has a gap that is 0.08 eV narrower.", "Against the structure on which the magnetic orders were first compared, the lowest one's relaxation shifts atoms by up to 0.48 Å.", "The electrons with a U may settle in several states, and this is the lowest that a search found in this cell."]}, "run_times": {"this_property": ["r²SCAN single point, 2 runs (48 atoms, spin-polarised): 5.5 min (12 k-points) and 25 min (40 k-points) on 16 vCPUs (Intel Xeon).", "r²SCAN single point with electric field gradients (48 atoms, 40 k-points, spin-polarised, 800 eV cutoff): 24 min on 32 vCPUs (Intel Xeon).", "Together these used 21 vCPU-hours."]}}